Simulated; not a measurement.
{"subject": "Segregation of Ru to the coincidence interface of Cu(111) with Al-terminated α-Al2O3(0001)", "series": ["Guests at the coincidence interface of Cu(111) with Al-terminated α-Al2O3(0001), in which the guest changes", "Ru at the interfaces of Cu (fcc), in which the other material or the faces that meet changes"], "method": "Plane-wave PAW r²SCAN, at a cutoff of 540 eV, with no spin–orbit coupling, zero-point energy or entropy. The periodic cell has 175 sites and one guest for every 0.72 nm² of the interface, 9.1 Å from its images. Its size is fixed, and its second interface, whose atoms are held, is 15.0 Å away across the Cu. The learned potential PET-MAD proposed forms at the interface from 23 starts. r²SCAN relaxed 7 of those forms, mostly the likeliest to be lowest. The perfect crystal, in a cell of 108 sites, was searched likewise. The starts had the guest both on sites and in holes, and an atom that it replaces goes to the perfect crystal. A guest beside a vacancy wasn't tried, and a large one may lie lower there. Nor was it tried on the sites of the Al2O3 or inside that, where it may lie lower. Relaxations ran to 0.015 eV/Å, looser than the program's default, on 6 k-points with a Gaussian smearing of 0.25 eV. Each energy is a single point on 33 k-points, at a smearing of 0.15 eV, with a search for lower electronic states, extrapolated to no smearing. In those the program solves a few k-points and interpolates to the rest, which isn't its default, and the search's trials take a coarser mesh. The other cells' meshes are about as dense. The other methods are such single points on r²SCAN's lowest structures, scaled to their own volume of Cu: PBEsol (510 eV, lengths × 0.9964) and RPBE (510 eV, lengths × 1.0269). Neighbours are an element's atoms up to 1.25 times as far as its nearest. A segregation energy is a form's energy less that of the guest's lowest form in the perfect crystal, so a negative one means that the interface binds it. Whether the guest would dissolve or precipitate isn't tested.", "known_errors": "In our tests on 6 cases at interfaces, twice the area moved the lowest segregation energy by 0.04 eV on average (8% of the mean size, and at most 0.11 eV), and the change in the work of separation by 0.07 eV on average (8% of the mean size, and at most 0.18 eV). Harder searches on other potentials found a form over 0.05 eV lower, in the bulk or at the interface, in none of 20 random cases, and on the faces in 4 of 20. None of those tests had a compound wire or SiO2. ", "lab_check": "Too few measurements could be compared to pass or fail our segregation energies at interfaces. Against the only one, a loosely measured enthalpy at Al's interface with Al₂O₃, r²SCAN bound the guest too weakly, by 57% of the measured size.", "clean_interface": {"method": "r²SCAN", "surface_cells_of_wire_and_partner": [13, 4], "angle_between_their_shortest_lattice_vectors_deg": 13.9, "wire_strain_percent": 0, "partner_principal_strains_percent": [-4.2, -4.2], "wire_thickness_A": 15.0, "partner_thickness_A": 10.1, "wire_atoms_in_a_full_layer": 13, "wire_atoms_added_at_the_interface": 4, "wires_outer_layers": [{"atoms": 4, "spacing_from_the_partners_first_layer_A": 0.79}, {"atoms": 13, "spacing_from_the_partners_first_layer_A": 2.64}], "pairs_across_the_interface": {"Cu-Al": {"shortest_A": 2.63, "within_3.04_A": {"pairs_per_nm2": 30.6, "mean_A": 2.77}}, "Cu-O": {"shortest_A": 2.0, "within_2.38_A": {"pairs_per_nm2": 16.7, "mean_A": 2.08}}}, "work_of_separation_J_m2": 1.68, "parted_face": "The faces keep the interface's own arrangement or number of atoms, so they aren't both perfect.", "work_of_adhesion_against_a_perfect_face_J_m2": 1.05, "work_of_parting_one_layer_within_the_wire_J_m2": 2.94, "found_by": "learned potentials' searches over translations and the number of the wire's atoms, with the lowest forms relaxed in r²SCAN. The orientation and termination were chosen, and the interface was kept sharp.", "works_between_the_materials": "They're of this form in a slab with the oxide's far face bare, since a second interface raises them."}, "in_the_perfect_crystal": [{"form": "in place of Cu", "r²SCAN": {"site_without_the_guest": {"neighbours": "12 Cu at a mean 2.53 Å", "Voronoi_volume_A3": 11.4}, "guest_to_neighbours_A": {"Cu": [2.55, 2.55, 2.56, 2.56, 2.56, 2.56, 2.56, 2.56, 2.56, 2.56, 2.56, 2.56]}, "guest_Voronoi_volume_A3": 11.8, "largest_move_of_the_host_A": 0.03, "guest_Bader_charge_e": -0.25, "guest_Hirshfeld_moment_muB": 0.0}, "PBEsol": {"guest_Hirshfeld_moment_muB": 0.0}, "RPBE": {"guest_Hirshfeld_moment_muB": 0.0}}], "at_the_interface": [{"form": "in place of Cu, 1.5 Å from the plane", "such_places_per_nm2": 4.17, "r²SCAN": {"site_without_the_guest": {"neighbours": "10 Cu at a mean 2.55 Å and 1 Al at a mean 2.68 Å", "Voronoi_volume_A3": 12.6}, "guest_to_neighbours_A": {"Cu": [2.51, 2.54, 2.54, 2.55, 2.57, 2.59, 2.61, 2.62, 2.62, 2.63], "Al": [2.63]}, "guest_Voronoi_volume_A3": 12.9, "largest_move_of_the_host_A": 0.13, "guest_Bader_charge_e": -0.65, "guest_Hirshfeld_moment_muB": 0.0, "segregation_energy_eV": -0.22}, "PBEsol": {"guest_Hirshfeld_moment_muB": 0.0}, "RPBE": {"guest_Hirshfeld_moment_muB": 0.0}}, {"form": "in place of Cu, 1.4 Å from the plane", "such_places_per_nm2": 4.17, "r²SCAN": {"site_without_the_guest": {"neighbours": "10 Cu at a mean 2.56 Å, 1 Al at a mean 2.92 Å and 3 O at a mean 3.74 Å", "Voronoi_volume_A3": 13.3}, "guest_to_neighbours_A": {"Cu": [2.51, 2.52, 2.58, 2.59, 2.6, 2.6, 2.63, 2.64, 2.65, 2.66, 2.99], "Al": [2.77], "O": [3.32, 3.81, 3.87]}, "guest_Voronoi_volume_A3": 13.5, "largest_move_of_the_host_A": 0.21, "guest_Bader_charge_e": -0.5, "guest_Hirshfeld_moment_muB": 0.79, "segregation_energy_eV": -0.08}}, {"form": "in place of Cu, 3.6 Å from the plane", "such_places_per_nm2": 4.17, "r²SCAN": {"site_without_the_guest": {"neighbours": "12 Cu at a mean 2.54 Å", "Voronoi_volume_A3": 11.6}, "guest_to_neighbours_A": {"Cu": [2.52, 2.55, 2.55, 2.55, 2.55, 2.56, 2.57, 2.58, 2.59, 2.59, 2.61, 2.61]}, "guest_Voronoi_volume_A3": 12.0, "largest_move_of_the_host_A": 0.09, "guest_Bader_charge_e": -0.24, "guest_Hirshfeld_moment_muB": 0.0, "segregation_energy_eV": -0.05}}, {"form": "in place of Cu, 1.5 Å from the plane (the roomiest site)", "such_places_per_nm2": 1.39, "r²SCAN": {"site_without_the_guest": {"neighbours": "9 Cu at a mean 2.55 Å", "Voronoi_volume_A3": 14.7}, "guest_to_neighbours_A": {"Cu": [2.56, 2.57, 2.57, 2.58, 2.58, 2.58, 2.66, 2.66, 2.66, 3.11, 3.12, 3.14]}, "guest_Voronoi_volume_A3": 15.0, "largest_move_of_the_host_A": 0.08, "guest_Bader_charge_e": -0.09, "guest_Hirshfeld_moment_muB": 0.92, "segregation_energy_eV": 0.02}}, {"form": "in place of Cu, 1.6 Å from the plane", "such_places_per_nm2": 4.17, "r²SCAN": {"site_without_the_guest": {"neighbours": "10 Cu at a mean 2.51 Å and 2 Al at a mean 3.52 Å", "Voronoi_volume_A3": 12.9}, "guest_to_neighbours_A": {"Cu": [2.47, 2.48, 2.53, 2.56, 2.56, 2.56, 2.57, 2.57, 2.57, 2.58], "Al": [3.17, 3.79]}, "guest_Voronoi_volume_A3": 13.4, "largest_move_of_the_host_A": 0.1, "guest_Bader_charge_e": -0.27, "guest_Hirshfeld_moment_muB": 0.0, "segregation_energy_eV": 0.09}}, {"form": "in place of Cu, 1.7 Å from the plane", "such_places_per_nm2": 4.17, "r²SCAN": {"site_without_the_guest": {"neighbours": "10 Cu at a mean 2.48 Å", "Voronoi_volume_A3": 11.8}, "guest_to_neighbours_A": {"Cu": [2.35, 2.46, 2.47, 2.48, 2.48, 2.5, 2.54, 2.59, 2.61, 2.68]}, "guest_Voronoi_volume_A3": 12.3, "largest_move_of_the_host_A": 0.14, "guest_Bader_charge_e": -0.31, "guest_Hirshfeld_moment_muB": 0.0, "segregation_energy_eV": 0.18}}, {"form": "in place of Cu, 0.3 Å from the plane, towards the Al2O3 (the tightest site)", "such_places_per_nm2": 1.39, "r²SCAN": {"site_without_the_guest": {"neighbours": "3 O at a mean 2.07 Å, 3 Cu at a mean 2.39 Å and 4 Al at a mean 2.75 Å", "Voronoi_volume_A3": 11.4}, "guest_to_neighbours_A": {"O": [2.09, 2.1, 2.1], "Cu": [2.44, 2.45, 2.46], "Al": [2.69, 2.69, 2.69, 2.87]}, "guest_Voronoi_volume_A3": 11.8, "largest_move_of_the_host_A": 0.09, "guest_Bader_charge_e": 0.11, "guest_Hirshfeld_moment_muB": 0.0, "segregation_energy_eV": 0.31}}], "lowest_form": {"segregation_energy_eV": {"r²SCAN": -0.22, "PBEsol": -0.21, "RPBE": -0.15}, "agreement": "The methods agree on the sign. In r²SCAN, PBEsol and RPBE the interface binds the guest. They span 0.07 eV, or 32% of the largest."}, "cohesion": {"method": "The cell is parted between its two materials by 13 Å of vacuum, with a dipole correction, and relaxed. The change in the work of separation is the guest's energy on the faces less that in its lowest form at the interface (Rice and Wang's measure), so a positive one strengthens it and a negative one embrittles it. This is ideal brittle parting, with no plasticity, and it matters only as far as the guest gathers there. r²SCAN relaxed 3 of the potential's forms on the faces. The two materials stay joined at the cell's second interface.", "lab_check": "This sort missed its lab check, of the sign of a guest's effect on adhesion. With the guest in the lowest form that counted on either face, r²SCAN (in some cases r²SCAN+rVV10) had the right sign in 12 of 13 cases where it lowers a measured adhesion, and in 6 of 11 where it raises one (3 of 11 before we found values on oxides' faces unsound, and stopped counting them). With the guest kept on the wire's face those were 9 of 13 and 9 of 11. Most of the measurements are loose, and a bare face can be far more reactive than a real one.", "doubts": ["Some of these results are doubtful; see the notes after them."], "with_the_guest_on_the_face_of_the_wire": {"form": "in place of Cu, 1.9 Å beneath the outermost plane of the face of Cu, which is only of adatoms", "r²SCAN": {"site_without_the_guest": {"neighbours": "12 Cu at a mean 2.50 Å", "Voronoi_volume_A3": 11.0}, "guest_to_neighbours_A": {"Cu": [2.41, 2.44, 2.48, 2.53, 2.55, 2.55, 2.56, 2.57, 2.57, 2.58, 2.58, 2.6]}, "guest_Voronoi_volume_A3": 11.5, "largest_move_of_the_host_A": 0.15, "guest_Bader_charge_e": -0.2, "guest_Hirshfeld_moment_muB": 0.0, "change_in_work_function_eV": -0.17, "segregation_energy_eV": -0.25}, "PBEsol": {"guest_Hirshfeld_moment_muB": 0.0}, "RPBE": {"guest_Hirshfeld_moment_muB": 0.0}, "change_in_work_of_separation_eV_per_guest": {"r²SCAN": -0.03, "PBEsol": -0.02, "RPBE": -0.11}, "at_this_coverage": {"r²SCAN": {"J_m2": -0.01, "percent_of_the_clean_work": -0.4}}, "agreement": "In RPBE it lowers the work of this parting, which may not be the easiest. In r²SCAN and PBEsol the value is within 0.05 eV of zero. They span 0.09 eV, or 82% of the largest."}, "with_the_guest_on_the_face_of_the_other_material": "No value is given. In this cell a guest there can trade electrons with the wire, through the second interface, which it couldn't once they were parted. ", "notes_on_the_results": {"doubts": ["Relaxed again without the guest, the host of the form on the Cu ends in another form, 0.32 eV below the clean parted cell in r²SCAN. The guest's energies there count from that host. If it takes that form only once the guest has gone, they're too high by as much.", "So its faces are metastable, and the value of a guest that disturbs them is unsure by up to about 0.6 eV."]}}, "structure": {"about": "The lowest form at the interface, relaxed in r²SCAN, in Å, from the guest outwards. The interface is normal to z.", "cell": [[8.849, 2.19, 0.0], [-6.321, 6.569, 0.0], [0.0, 0.0, 25.072]], "atoms": "Ru 0.00 0.00 0.00; Cu 2.50 0.03 -0.23; Cu 1.30 2.18 -0.09; Cu -1.30 2.18 -0.10; Cu -2.55 -0.05 0.08; Cu 1.32 -2.20 0.05; Cu -1.29 0.70 -2.13; Cu 0.04 -1.49 -2.15; Cu -1.29 -1.36 1.82; Cu -1.20 -2.32 -0.22; Cu 1.26 0.71 -2.19; Al 0.63 0.26 2.54; Cu -0.03 2.76 1.81; O 0.12 -1.22 3.33; Cu 0.01 2.88 -2.15; Cu -2.52 -1.49 -2.11; O -0.43 1.43 3.32; Cu 2.55 -1.52 -2.14; Cu 3.30 -0.58 1.80; O 2.18 0.59 3.26; O -2.29 -0.49 3.34; Cu -3.72 2.23 -0.21; Cu -3.77 0.69 -2.13; Cu 2.57 2.87 -2.11; Cu 3.83 -2.20 0.01; Cu -2.50 2.92 -2.18; Cu 1.26 -3.67 -2.14; Cu -1.26 -0.77 -4.19; Cu 3.83 0.71 -2.14; Cu 0.00 1.42 -4.21; Cu 1.28 -0.77 -4.21; Cu -1.24 -3.73 -2.17; O 2.72 -1.86 3.30; O -1.73 -2.90 3.24; Al -3.81 -0.82 2.60; O 1.38 3.14 3.28; Al -1.92 1.01 4.24; Al -0.67 -4.10 2.59; O -3.06 2.02 3.25; Al 1.24 -2.28 4.24; Al -1.28 -1.54 4.59; Cu -5.01 -0.04 0.02; Cu 5.08 -0.01 0.06; O 0.88 -3.78 3.30; Cu -2.53 1.42 -4.21; Cu 2.54 1.42 -4.22; Cu 0.01 -2.96 -4.21; Cu -4.62 1.63 1.80; Al 2.49 2.08 4.23; Al -0.02 2.82 4.57; Al 3.77 -3.04 2.59; Al 3.14 -0.46 4.57; O -0.94 -0.01 5.51; O 4.56 -0.14 3.31; Cu 1.28 3.60 -4.20; Cu -1.25 3.62 -4.20; Cu 5.09 -1.47 -2.08; Cu -3.78 -0.77 -4.19; Cu 3.80 -0.77 -4.18; Cu -2.52 -2.96 -4.20; Cu 2.54 -2.96 -4.21; O 1.64 -0.92 5.50; O 1.13 1.75 5.49; O -4.88 0.34 3.31; O -0.13 -2.63 5.50; O -1.53 2.37 5.49; Cu 0.00 -0.06 -6.27; O -3.30 0.67 5.50; Al 0.61 0.27 6.41; O -2.78 -2.02 5.49; O 3.49 1.07 5.49; Al -4.45 1.73 4.58; Cu -6.27 2.15 0.02; Cu -5.05 1.42 -4.18; Cu -1.26 2.14 -6.27; Cu 1.27 2.14 -6.27; Cu -2.52 -0.06 -6.26; Cu 6.38 -2.23 -0.04; Cu 2.53 -0.06 -6.27; Cu -1.26 -2.24 -6.26; Cu 1.27 -2.24 -6.26; O 2.22 -3.31 5.49; O 5.32 -2.69 3.28; O 4.30 -1.53 5.49; Al 5.68 -1.19 4.23; Al -1.92 1.01 6.85; Al 1.24 -2.28 6.85; Al -3.81 -0.82 6.40; Al 2.51 2.10 6.85; Cu -3.79 2.14 -6.27; Al -0.65 -4.11 6.41; Cu 3.80 -2.24 -6.27; O 0.21 -1.09 7.72; O -0.36 1.31 7.72; O 2.00 0.60 7.71; Al 3.77 -3.01 6.41; Cu -5.05 -0.05 -6.26; Cu 5.06 -0.05 -6.25; O -2.43 -0.49 7.71; O -5.96 1.26 5.49; Cu 1.26 0.67 -8.31; O 2.80 -1.97 7.71; O -1.63 -3.07 7.71; Cu -1.27 0.66 -8.34; Cu 0.00 -1.53 -8.33; O 1.47 3.29 7.71; O -2.96 2.20 7.71; O 0.73 -3.78 7.71; Cu 0.00 2.86 -8.34; Cu -2.52 -1.53 -8.31; Cu 2.52 -1.52 -8.33; O 6.66 -2.21 5.48; Al 5.67 -1.19 6.85; Al -1.28 -1.55 8.75; O 4.63 0.00 7.70; Al 0.62 0.28 8.98; O -4.79 0.22 7.70; Cu -2.52 2.86 -8.31; Cu -6.31 2.13 -6.27; Cu 3.79 0.66 -8.31; Cu -3.79 0.67 -8.32; Cu 2.54 2.85 -8.34; Cu 6.32 -2.24 -6.26; Cu -1.27 -3.73 -8.31; Al -0.02 2.83 8.75; Cu 1.26 -3.71 -8.33; Al 3.14 -0.46 8.75; O 5.16 -2.68 7.71; Al -3.81 -0.82 8.97; Cu 5.05 -1.52 -8.34; Al -0.66 -4.10 8.98; Al -4.45 1.74 8.75; O -0.81 -0.17 9.93; O 1.73 -0.74 9.92; O 0.95 1.76 9.91; Al 3.78 -3.01 8.98; O -0.33 -2.62 9.92; O -1.43 2.53 9.91; O -2.70 -1.84 9.89; Cu 1.24 -0.76 -10.37; Cu -0.02 1.38 -10.39; O -3.48 0.66 9.89; Cu -1.26 -0.83 -10.41; O 3.60 0.92 9.89; Al -1.92 1.00 10.46; Cu 2.51 1.36 -10.37; O 2.33 -3.46 9.92; Cu -2.55 1.40 -10.37; Al 1.25 -2.28 10.46; Cu -0.04 -3.03 -10.37; O 4.09 -1.55 9.93; Al 2.52 2.10 10.46; Cu -3.80 -0.80 -10.32; Cu 1.27 3.56 -10.40; Cu -1.27 3.59 -10.40; Cu -2.51 -2.99 -10.37; Cu 3.76 -0.80 -10.41; Cu 2.57 -3.00 -10.37; O -5.87 1.46 9.93; Cu -5.05 1.41 -10.41; Al 5.66 -1.17 10.46; O 6.75 -2.36 9.91; Cu 1.25 -2.28 -12.22; Cu -0.07 -0.10 12.53; Cu -2.58 -0.05 -12.34; Cu 1.23 2.08 -12.40; Cu -1.29 2.12 -12.40; Cu 2.47 -0.09 12.53; Cu -1.26 -2.30 12.53; Cu -3.80 2.14 12.53; Cu 3.79 -2.22 12.53; Cu 5.08 -0.08 -12.34; Cu -5.09 -0.13 -12.34; Cu 6.33 -2.27 -12.40; Cu -6.30 2.06 12.53"}, "run_times": ["relaxations with the learned potential PET-MAD, which propose the guest's sites, 3 runs (108 to 175 atoms): 230 to 562 s each on 16 vCPUs (AMD EPYC).", "r²SCAN relaxation, 3 runs (108 to 175 atoms): 102 to 565 s each on 8 vCPUs (AMD EPYC).", "r²SCAN relaxation, 10 runs (108 to 175 atoms): 216 to 2,978 s each on 16 vCPUs (AMD EPYC, Intel Xeon).", "r²SCAN single point, with a search for lower electronic states, in the DFT code, 2 runs (108 to 175 atoms): 44 to 92 s each on one H200.", "r²SCAN single point, with a search for lower electronic states, in the DFT code, 2 runs (108 to 175 atoms): 1,011 to 2,825 s each on 16 vCPUs (AMD EPYC, Intel Xeon).", "PBEsol stresses of the perfect crystal, for its lattice, in the DFT code (1 atoms): 4 s on 16 vCPUs (AMD EPYC).", "PBEsol single point, with a search for lower electronic states, in the DFT code, 5 runs (108 to 175 atoms): 25 to 58 s each on one H100.", "PBEsol single point, with a search for lower electronic states, in the DFT code, 3 runs (108 to 175 atoms): 24 to 65 s each on one H200.", "RPBE stresses of the perfect crystal, for its lattice, in the DFT code (1 atoms): 5 s on 16 vCPUs (AMD EPYC).", "RPBE single point, with a search for lower electronic states, in the DFT code, 6 runs (108 to 175 atoms): 36 to 73 s each on one H100.", "RPBE single point, with a search for lower electronic states, in the DFT code, 2 runs (108 to 175 atoms): 30 to 33 s each on one H200.", "r²SCAN relaxation, 5 runs (175 atoms): 13 to 68 s each on one H100.", "r²SCAN single point, with a search for lower electronic states, in the DFT code, 10 runs (175 atoms): 48 to 134 s each on one H100.", "r²SCAN relaxation (175 atoms): 19 s on one H200.", "r²SCAN relaxation, in which at least one calculation stopped for want of memory, 2 runs: 1,590 to 1,797 s each on 16 vCPUs (AMD EPYC)."]}